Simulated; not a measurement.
{"formula": "Na2BaPbO4", "space_group": "I-42m", "property": "large polarons", "method": {"name": "r²SCAN, by Fröhlich's model and Feynman's solution of it, from the band masses, the Born charges and the vibrations at Γ", "program": "dft", "known_error": "In our tests on six simple semiconductors and halides, the electrons' coupling lay within 20% of the value that follows from measurements in five (listed by Devreese, arXiv:cond-mat/0004497) and was half of it in CuCl (whose measured phonon we took from memory), and holes, edges of d or f bands and compounds of Pb, Bi or Po weren't tested."}, "notes": ["Spin–orbit coupling is left out. Where an edge is made of the levels of Pb, other than s levels, it can change that carrier's mass severalfold, and the other values change with the mass.", "Masses are in electron masses, at the polar phonons' energy from each band edge, and α is the Fröhlich coupling. The model leaves out short-range forces, which can trap a carrier whatever its α.", "Here k is in the reciprocal vectors of the cell that is given.", "The remaining notes are on the crystal's structure and ground state.", "The gap in r²SCAN is typically 20 to 30% too narrow, by our tests."], "caution": "Some of these results are doubtful; see the notes after them.", "structure": {"cell": {"a": 5.997, "c": 7.369}, "sites": [["Na", "4d", 0, 0.5, 0.25], ["Ba", "2a", 0, 0, 0], ["Pb", "2b", 0, 0, 0.5], ["O", "8i", 0.2065, 0.2065, 0.3473]], "relaxed_in": "r²SCAN", "starting_structure": "a calculated one from the Alexandria database"}, "values": {"electron_frohlich_coupling": 2.54, "electron_polaron_binding_meV": 112, "electron_polaron_mass_m_e": 0.87, "hole_frohlich_coupling": 6.94, "hole_polaron_binding_meV": null, "hole_polaron_mass_m_e": null, "mean_longitudinal_polar_phonon_meV": 43}, "ground_state": {"method": "r²SCAN", "program": "dft", "energy_above_hull_meV_per_atom": 48, "magnetic_order": "none"}, "notes_on_the_results": {"notes": ["ε∞ is 3.72 and ε₀ is 13.4, and 1/ε∞ − 1/ε₀, as a mean over directions, is 0.194. The longitudinal polar modes that screen most lie between 27 and 73 meV.", "Electrons, at Γ: the conductivity mass is 0.52, and α uses ⟨√m⟩² = 0.51. Summed over the polar modes, α is 2.54, and with a mean phonon of 43 meV the length √(ħ/2mω) is 13.2 Å. The polaron is bound by 112 meV, and its mass is 0.87.", "Holes, at a point near k = (0.08, 0, 0): the conductivity mass is 2.8, and α uses ⟨√m⟩² = 3.9. Summed over the polar modes, α is 6.94, and with a mean phonon of 43 meV the length √(ħ/2mω) is 4.8 Å. The polaron is bound by 344 meV, and its mass is 73. With the band's anisotropy, the coupling adds to the polaron's mass, to first order, as α = 10.07 would in a round band. By direction and band, the masses run from about 0.84 to 9.0 or more, so one mass stands for them only roughly. The polaron's binding and mass count as no value, since so strongly coupled a carrier may well trap itself and hop, which a large polaron's model doesn't describe.", "Each band within 0.12 eV of an edge is calculated out to 0.4 Å⁻¹ from it, and interpolated smoothly between the calculated directions. The conductivity mass is from the carriers' mean squared speed in those bands, by Boltzmann's weights. Their kT is set to two fifths of the phonons' energy, so that a parabolic band's current would be carried at that energy.", "For the coupling and the range of masses, a band is taken as a parabola in each direction, which understates α and the polaron's mass where it flattens further out. Where it doesn't reach the phonons' energy, the parabola is fitted where it comes nearest to that, and is rough. In the coupling, a split-off band counts by its Boltzmann factor at 300 K, or is left out if it's over 0.04 eV away and flat in some direction. A polaron's mass is the conductivity mass times the factor that Feynman's whole solution gives for the ellipsoid that best fits its band.", "The stiffness against its softest strain is too small, or too uncertain, to tell whether the structure is mechanically stable."]}, "run_times": {"this_property": ["r²SCAN DFPT Γ-point phonons, permittivity and Born charges with their ground state (8 atoms, 5×5×5 k-mesh, 6×6×6 k-mesh for the field's response in a reduced basis): 3.0 min on 16 vCPUs (Intel Xeon).", "r²SCAN single point with band energies, 3 runs (8 atoms, 75 k-points): from 6 s (bands at 1 k-point) to 17 s (bands at 99 k-points) on 4 vCPUs (Intel Xeon), summing to 38 s.", "Together these used 50 vCPU-minutes."]}}